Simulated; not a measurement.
{"formula": "Mg4MnS5", "space_group": "C2/m", "property": "dielectric response", "method": {"name": "r²SCAN finite displacements for the vibrations and the Born charges, by forces and Berry phases, and HSE06 perturbation theory for the electronic permittivity, at 0 K, in its magnetic order and averaged over that order's domains", "program": "dft", "known_error": "In our tests of this method on magnetic insulators in which HSE06 gave a value, most of them with a U, the electronic permittivity was typically 5% from the measured one (12 crystals, whose mean errors reached 10%), and the static one typically 7% (15, many measured at room temperature, whose mean errors reached 21%)."}, "notes": ["The indices and the reflectance, at normal incidence, hold well below the gap and above the vibrations, and the polarisability is by Clausius and Mossotti's relation. A single permittivity is a mean over directions, and the single index and the reflectance follow from the mean electronic permittivity. The principal indices are listed lowest first, and the birefringence is their spread.", "Tensors have x along a and y in the plane of a and b, and a Born tensor is that of the atom at its site's listed position, with a row for each direction of the field. An element's sites are numbered in the structure's order.", "The listed frequencies are harmonic, at Γ and transverse, with each degenerate set given once. Stability away from Γ wasn't calculated.", "The remaining notes are on the crystal's structure and ground state.", "A non-collinear magnetic order, of which none was calculated, may be lower.", "r²SCAN can choose the wrong magnetic order, or give one to a crystal that really has none."], "caution": "Some of these results are doubtful; see the notes after them.", "structure": {"cell": {"a": 12.201, "b": 3.679, "c": 9.012, "beta": 119.5}, "sites": [["Mg", "4i", 0.2004, 0, 0.7999], ["Mg", "4i", 0.4005, 0, 0.6008], ["Mn", "2a", 0, 0, 0], ["S", "2c", 0, 0, 0.5], ["S", "4i", 0.1999, 0, 0.3], ["S", "4i", 0.4, 0, 0.0999]], "relaxed_in": "r²SCAN", "starting_structure": "a calculated one from the Alexandria database"}, "values": {"static_permittivity": 16.3, "electronic_permittivity": 5.3, "ionic_permittivity": 11.0, "refractive_index": 2.3, "principal_refractive_indices": [2.301, 2.302, 2.306], "birefringence": 0.005, "reflectance_below_the_gap": 0.156, "electronic_polarisability_Å3_per_formula_unit": 24.8, "static_permittivity_tensor": [[16.3, 0, 0], [0, 16.4, 0], [0, 0, 16.3]], "electronic_permittivity_tensor": [[5.3, 0, 0], [0, 5.32, 0], [0, 0, 5.3]], "born_charges_e": [{"site": "Mg1", "mean": 2.36, "tensor": [[2.48, 0, 0.01], [0, 2.32, 0], [0, 0, 2.26]]}, {"site": "Mg2", "mean": 2.34, "tensor": [[2.26, 0, -0.04], [0, 2.31, 0], [-0.03, 0, 2.45]]}, {"site": "Mn", "mean": 2.49, "tensor": [[2.39, 0, 0.07], [0, 2.63, 0], [0.07, 0, 2.45]]}, {"site": "S1", "mean": -2.36, "tensor": [[-2.35, 0, 0.12], [0, -2.32, 0], [-0.07, 0, -2.42]]}, {"site": "S2", "mean": -2.36, "tensor": [[-2.32, 0, -0.11], [0, -2.27, 0], [-0.07, 0, -2.5]]}, {"site": "S3", "mean": -2.39, "tensor": [[-2.45, 0, 0.05], [0, -2.51, 0], [0.1, 0, -2.22]]}], "infrared_active_frequencies_cm-1": [111, 133, 142, 163, 193, 204, 214, 225, 232, 240, 241, 247, 272, 296, 311], "permittivity_that_each_adds": [0.26, 0.39, 0.39, 0.25, 0.35, 1.16, 1.61, 1.27, 1.83, 1.55, 1.26, 0.31, 0.33, 0.02, 0.03], "other_optical_frequencies_cm-1": [139, 166, 178, 183, 207, 227, 242, 245, 253, 296, 306, 325], "highest_polar_longitudinal_frequency_cm-1": 394}, "ground_state": {"method": "r²SCAN", "program": "dft", "energy_above_hull_meV_per_atom": 15, "magnetic_order": "antiferromagnetic"}, "notes_on_the_results": {"notes": ["Those differ slightly, which adds to the error of any difference between the runs, and can by itself fail a check.", "Perturbation theory here doesn't take r²SCAN with spin, so the electronic permittivity is HSE06's, on the same structure. The field's k-mesh was a little too coarse. So HSE06's response is corrected by half of the change that PBEsol+U shows from that mesh to a converged one, since HSE06's electronic permittivity changed by about that share in our tests. Uncorrected, the mean electronic permittivity is 5.23.", "Of the 11.0 that the ions add to the mean permittivity, 1.83 comes from the vibration at 232 cm⁻¹ (kinetic energy 52% S and 47% Mg), 1.61 from that at 214 cm⁻¹ (61% S and 31% Mg) and 1.55 from that at 240 cm⁻¹ (51% Mg and 49% S). The lowest vibration that adds 0.1 or more is at 111 cm⁻¹ (67% Mn, 18% S and 14% Mg), and adds 0.26. The polar vibrations' mean frequency, weighted by what each adds and taken over inverse squares, is 205 cm⁻¹.", "The lowest optical vibration's kinetic energy is 67% Mn, 18% S and 14% Mg, and the highest one's 51% S and 49% Mg.", "The structure's symmetry forbids piezoelectricity.", "For comparison, the crystal was relaxed again and calculated wholly in PBEsol, with a U of 3.9 eV on Mn. Its volume there is 0.9% smaller. Its gap on the k-mesh is then 2.48 eV. That gives a mean electronic permittivity of 5.94 and a static one of 16.2, with the lowest vibration at 112 cm⁻¹. That relaxation, and any run in PBEsol with phonons or Berry phases, count in this record's times, but not in its values.", "The remaining notes are on the crystal's structure and ground state.", "Without a U, the gap in r²SCAN of a compound with moments on an open d shell can be several times too narrow."]}, "run_times": {"this_property": ["r²SCAN finite-difference Γ-point phonons with their ground state (40 atoms, 24 k-points, spin-polarised): 23 min on 16 vCPUs (AMD EPYC).", "r²SCAN single point with Berry-phase polarisation, 61 runs (40 atoms, 45 k-points, spin-polarised): 25 to 94 s each on 16 vCPUs (AMD EPYC), summing to 73 min.", "HSE06 single point (40 atoms, 8 k-points, spin-polarised): 91 s on 16 vCPUs (AMD EPYC).", "HSE06 DFPT permittivity and Born charges with their ground state (40 atoms, 8 k-points, spin-polarised): 65 min on 32 vCPUs (AMD EPYC).", "PBEsol+U single point, 3 runs (40 atoms, spin-polarised): from 13 s (18 k-points) to 39 s (60 k-points) on 16 vCPUs (AMD EPYC), summing to 80 s.", "PBEsol+U single point with band energies, 4 runs (40 atoms, 60 k-points, spin-polarised): from 58 s (bands at 60 k-points) to 2.1 min (bands at 85 k-points) on 16 vCPUs (AMD EPYC), summing to 5.6 min.", "PBEsol+U DFPT permittivity and Born charges with their ground state (40 atoms, 8 k-points, spin-polarised): 4.5 min on 16 vCPUs (AMD EPYC).", "PBEsol+U DFPT permittivity and Born charges with their ground state (40 atoms, 24 k-points, further k-points of its own for the field's response, spin-polarised): 2.1 min on 16 vCPUs (AMD EPYC).", "PBEsol+U relaxation (40 atoms, 18 k-points, spin-polarised, 5 steps): 18 s on 16 vCPUs (AMD EPYC).", "PBEsol+U DFPT Γ-point phonons, permittivity and Born charges with their ground state (40 atoms, 24 k-points, further k-points of its own for the field's response, spin-polarised): 5.3 min on 16 vCPUs (AMD EPYC).", "Together these used 66 vCPU-hours."]}}